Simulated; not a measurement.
{"formula": "SrYInBr6", "space_group": "P-31c", "property": "Bader charges", "method": {"name": "r²SCAN+rVV10, with Bader's analysis of the density", "program": "our DFT code", "known_error": "In our tests on over 100 crystals, our DFT code's and VASP's mean charges of an element differed by 0.01 e in the median, and by about 0.3 e at most, in perchlorates, where our DFT code's match a calculation with all the electrons."}, "notes": ["A Bader charge is not an oxidation state: in a salt it's usually smaller, and in an alloy it also counts how the atoms share the space.", "Our own script averages the atoms' charges, and gives any maximum of the density on a bond between two like atoms of a non-metal or metalloid to those atoms.", "The remaining notes are on the crystal's structure and ground state.", "The gap of a halide in r²SCAN+rVV10 is typically 25 to 35% too narrow, by our tests."], "structure": {"cell": {"a": 7.595, "c": 13.278}, "sites": [["Sr", "2c", "1/3", "2/3", 0.25], ["Y", "2d", "2/3", "1/3", 0.25], ["In", "2b", 0, 0, 0], ["Br", "12i", 0.0237, 0.377, 0.6277]], "relaxed_in": "r²SCAN+rVV10", "starting_structure": "a calculated one from the Alexandria database"}, "values": {"mean_charges_e": {"Sr": 1.59, "Y": 2.09, "In": 0.78, "Br": -0.74}, "mean_basin_volumes_Å3": {"Sr": 19.6, "Y": 14.8, "In": 32.1, "Br": 42.9}}, "ground_state": {"method": "r²SCAN+rVV10", "program": "our DFT code", "energy_above_hull_meV_per_atom": 44, "magnetic_order": "none"}, "notes_on_the_results": {"notes": ["The basins leave out 2% of the cell, where the density is under 0.001 electrons per bohr³."]}, "run_times": {"this_property": ["Our DFT code, r²SCAN+rVV10 single point with Bader charges (18 atoms, 75 k-points): 15 s on 16 vCPUs (Intel Xeon)."]}}